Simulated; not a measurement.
{"formula": "CsPu2Cl6", "space_group": "C2/m", "property": "magnetic ordering temperature, exchange couplings and magnons", "method": {"name": "r²SCAN+U (U = 1 eV on Pu) fit to collinear orders' energies, with a classical Monte Carlo", "program": "The DFT code and UppASD 6.0.2", "known_error": "Our tests had too few crystals with such spins to give its error."}, "notes": ["These values belong to the calculated collinear order, which may well not be the real one, and another order would have others.", "The couplings are from the energies of collinear orders, with the relaxed crystal held. 16 runs were made, in cells of up to 18 atoms. The k-meshes have 32 to 60 points.", "The Curie–Weiss temperature is much rougher than an ordering temperature, and can have the wrong sign where couplings compete.", "With the same couplings, quantum spins S would have mean-field and Curie–Weiss temperatures (S + 1)/S times as large as these classical ones.", "With a U the couplings and magnons may still be too strong. Classical spins order too low, which can hide that in the temperature.", "The remaining notes are on the crystal's structure and ground state.", "In our tests, r²SCAN+U put plutonium's dihalides, Pu₂Cl₅ and Pu₂Br₅ 40 to 110 meV per atom below mixtures of the metal and the trihalide. That is doubtful, since a study of the phase diagram of Pu and PuCl₃ found no lower chloride (Los Alamos report LADC-5728).", "An order of f orbitals can distort a crystal far more here than it really does.", "The ground state's two gaps alone don't show whether spin–orbit coupling has inverted the bands.", "r²SCAN+U can choose the wrong magnetic order, or give one to a crystal that really has none."], "caution": "Some of these results are doubtful; see the notes after them.", "values": {"curie_temperature_K": null}, "structure": {"cell": {"a": 7.537, "b": 12.594, "c": 7.417, "beta": 90.04}, "sites": [["Cs", "2a", 0, 0, 0], ["Pu", "4h", 0, 0.3319, 0.5], ["Cl", "4i", 0.3575, 0, 0.3012], ["Cl", "8j", 0.1979, 0.192, 0.7177]], "relaxed_in": "r²SCAN+U (U = 1 eV on Pu)", "starting_structure": "a calculated one from the Alexandria database"}, "ground_state": {"method": "r²SCAN+U", "program": "dft", "energy_above_hull_meV_per_atom": 16, "magnetic_order": "ferromagnetic", "kind_of_order_is_decided_in_this_method": false}, "notes_on_the_results": {"notes": ["Because of the f moments of Pu, none of the figures below is given as a value.", "They are fitted to E = −Σ J e·e over pairs of unit vectors, so a positive J favours parallel spins. There are 7 couplings, out to 8.5 Å, which take in those of longer bonds. Of the couplings, 1 is too small to tell from none, and taken as none. The fit misses the energies by 0.00 meV per spin, where those energies span 61 meV per spin. The spins are Pu 5.5 μB, by the orders' net moments. Spin–orbit coupling is left out, and the functional describes the f moments of Pu badly, so what follows may be far from the truth.", "The chief couplings in meV, each with the first atom's number of such neighbours: Pu–Pu +32.8 (1 at 4.23 Å), +5.8 (2 at 4.30 Å), −1.4 (4 at 7.34 Å), +0.01 (2 at 7.42 Å), −8.0 (2 at 7.54 Å), +16.0 (1 at 8.36 Å).", "All of one atom's couplings add up to: Pu +39.0 meV.", "Cooled in UppASD, the model ends in a spiral or canted state, 13 meV per spin below this order. That gain is 40.1% of the cooled state's energy. In that state the Pu–Pu pairs at 4.30 Å that are parallel in this order have a mean cosine of +0.12, and the Pu–Pu pairs at 7.54 Å that are parallel in this order have a mean cosine of −0.97.", "In a classical Monte Carlo (UppASD) the cooled state orders at 93 K, against 251 K in mean field. That state isn't the collinear order that was calculated. In one direction its order has next to no stiffness, since its layers or chains are hardly coupled or since couplings cancel, and a lone layer or chain of such spins never quite orders. So the Monte Carlo's figure is only an estimate: the temperature at which the order spreads across the finite sample that was simulated, or across one of its layers. Whether and where the real crystal orders would depend on its anisotropy and on quantum fluctuations, which are left out. The Curie–Weiss temperature is +151 K for these classical spins.", "The remaining notes are on the crystal's structure and ground state.", "The crystal's relaxation began in space group P-31m with 9 atoms in the primitive cell, and didn't keep that symmetry.", "The ground state's moments on plutonium are the spins alone, without the orbital moments that spin–orbit coupling brings. The real moments on plutonium, and their order, may be quite different, or they may vanish.", "The magnetic order is undecided, since the lowest states are too close to rank with confidence."]}, "run_times": {"this_property": ["r²SCAN+U single point, 2 runs (9 atoms, 60 k-points, spin-polarised): 3.0 to 3.3 min each on 4 vCPUs (Intel Xeon).", "r²SCAN+U single point, 14 runs (18 atoms, spin-polarised): from 68 s to 19 min (both of those: 32 k-points) on 16 vCPUs (Intel Xeon), summing to 64 min.", "UppASD, classical Heisenberg Monte Carlo temperature scan with the model's ground state (2 spins and 12 couplings per cell, supercells of some thousands of spins): 34 s on 16 vCPUs (AMD EPYC).", "Together these used 18 vCPU-hours."]}}